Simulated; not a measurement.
{"formula": "Rb2P3", "space_group": "Fmmm", "property": "band gap under pressure", "method": {"name": "r²SCAN+rVV10, from cells of slightly less and more volume with the shape and atoms relaxed, at 0 K", "program": "dft", "known_error": "In our tests of r²SCAN on nine mostly stiff crystals without moments, the gap's dE/d ln V was on average 1.0 eV from the measured one and its dE/dP 7 meV per GPa, though a soft crystal's error per GPa can be many times that."}, "caution": "Some of these results are doubtful; see the notes after them.", "values": {"gap_slope_with_pressure_meV_per_GPa": -26.7, "gap_slope_with_log_volume_eV": 0.51, "least_direct_gap_slope_with_log_volume_eV": 0.51, "hydrostatic_bulk_modulus_GPa": 19.2}, "structure": {"cell": {"a": 8.931, "b": 9.609, "c": 14.53}, "sites": [["Rb", "8f", 0.25, 0.25, 0.25], ["Rb", "8h", 0, 0.22, 0], ["P", "8i", 0, 0, 0.3508], ["P", "16n", 0.2083, 0, 0.4259]], "relaxed_in": "r²SCAN+rVV10", "starting_structure": "a measured one from the Crystallography Open Database"}, "ground_state": {"method": "r²SCAN+rVV10", "program": "dft", "energy_above_hull_meV_per_atom": 0, "band_gap_eV": 0.93, "magnetic_order": "none"}, "notes_on_the_results": {"notes": ["With 2% less and more volume (steps of 0.02 in ln V), and the shape and atoms relaxed, the pressure changes by +0.41 and −0.36 GPa, which is a bulk modulus of 19.2 GPa. Each 1% of volume changes a by 0.35%, b by 0.22% and c by 0.44%.", "The r²SCAN+rVV10 gap changes by −11 meV when squeezed and by +9 meV when stretched, so dE/d ln V is 0.51 eV and dE/dP is −26.7 meV per GPa.", "The gap stays direct, so the least direct gap has nearly the same slope.", "A slope of under 1 eV in the volume is within the method's error, so even its sign is unsure.", "The remaining notes are on the crystal's structure and ground state.", "At its size, the gap in r²SCAN+rVV10 is typically 20 to 40% too narrow, by our tests, and can be under half the real one."]}, "run_times": {"this_property": ["r²SCAN+rVV10 relaxation in a fixed cell, 6 runs (10 atoms, 147 k-points): from 7 s (2 steps) to 17 s (4 steps) on 16 vCPUs (AMD EPYC), summing to 66 s.", "r²SCAN+rVV10 single point with band energies, 3 runs (10 atoms, 32 k-points, bands at 42 k-points): 11 to 16 s each on 4 vCPUs (AMD EPYC), summing to 43 s.", "Together these used 20 vCPU-minutes."]}}